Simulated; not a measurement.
{"formula": "Pd4Au4Sn", "space_group": "I4/mmm", "property": "Bader charges", "method": {"name": "r²SCAN, with Bader's analysis of the density", "program": "our DFT code", "known_error": "In our tests on over 100 crystals, our DFT code's and VASP's mean charges of an element differed by 0.01 e in the median, and by about 0.3 e at most, in perchlorates, where our DFT code's match a calculation with all the electrons."}, "notes": ["A Bader charge is not an oxidation state: in a salt it's usually smaller, and in an alloy it also counts how the atoms share the space.", "Our own script averages the atoms' charges, and gives any maximum of the density on a bond between two like atoms of a non-metal or metalloid to those atoms.", "Electrons between the atoms, as in an electride, count as an atom's unless the density has a maximum there.", "The values leave out spin–orbit coupling."], "values": {"mean_charges_e": {"Pd": -0.04, "Au": -0.21, "Sn": 1.0}, "mean_basin_volumes_Å3": {"Pd": 15.9, "Au": 17.8, "Sn": 15.3}}, "structure": {"cell": {"a": 8.412, "c": 4.244}, "sites": [["Pd", "8i", 0.3306, 0, 0], ["Au", "8h", 0.3303, 0.3303, 0], ["Sn", "2a", 0, 0, 0]], "relaxed_in": "r²SCAN", "starting_structure": "a calculated one from the Alexandria database"}, "ground_state": {"method": "r²SCAN", "program": "our DFT code", "energy_above_hull_meV_per_atom": 83, "magnetic_order": "none"}, "run_times": {"this_property": ["Our DFT code, r²SCAN single point with Bader charges (9 atoms, 648 k-points): 23 s on 4 vCPUs (AMD EPYC)."]}}